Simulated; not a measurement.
{"formula": "MgFeGa", "space_group": "P4/nmm", "property": "orbital make-up of the electronic states", "method": {"name": "r²SCAN, with Löwdin's projections of the states", "program": "our DFT code", "known_error": "In our tests on 61 crystals, our DFT code and VASP agreed within 0.05 eV on a centre and 1 point on a share nine times in ten, but another choice of orbitals often changes a share by 10 to 60% of itself, and typically moves a centre by 0.1 eV, or by 0.3 for an early metal's d and 0.7 for a metal's p."}, "notes": ["Our DFT code projects the states on free atoms' orbitals, made orthogonal by Löwdin's method, and our own script averages over energy, so counts and shares are approximate.", "A shell's centre is the mean energy of the middle 80% of its filled states, over all its element's atoms, and its marks are the means around their 10% and 90% points. Its count includes its share of the bonds, so a formally empty shell has one too.", "Energies are from the Fermi level, and states are counted down to −12 eV, or −17 for Ga 4s and Ga 4p. A shell may have gaps between its marks, so its centre is a mean and needn't be a level. Weight in a distant band can pull a mark far out, and the centre too.", "Densities of states are of both spins, and are converged to about 5%, except beside narrow peaks and in dips. Those at the Fermi level are averaged over about 0.1 eV, so beside a steep edge they take in its tail.", "The rest of the states lies in shells that aren't named, such as most elements' outer s, or in no orbital, as between the atoms. Most metals' empty p shells aren't projected on, so their neighbours' counts and shares take in part of that weight.", "The remaining notes are on the crystal's structure and ground state.", "r²SCAN puts the magnetic metals Cr, Fe and Co too low in energy beside many of their compounds, so one that has been made can seem unstable, most of all where that element is among its competing phases.", "r²SCAN can give a metal moments that are too large, or that the real one lacks, and can choose the wrong order."], "structure": {"origin_choice": 2, "cell": {"a": 3.764, "c": 6.788}, "sites": [["Mg", "2c", 0.25, 0.25, 0.3411], ["Fe", "2a", 0.75, 0.25, 0], ["Ga", "2c", 0.25, 0.25, 0.7536]], "relaxed_in": "r²SCAN", "starting_structure": "a calculated one from the Alexandria database"}, "values": {"filled_shells": {"Fe 3d": {"electrons_per_atom": 6.8, "centre_eV": -2.53, "lower_mark_eV": -4.2, "upper_mark_eV": -0.7}, "Ga 4s": {"electrons_per_atom": 1.5, "centre_eV": -6.71, "lower_mark_eV": -8.7, "upper_mark_eV": -2.4}, "Ga 4p": {"electrons_per_atom": 3.1, "centre_eV": -2.72, "lower_mark_eV": -5.6, "upper_mark_eV": -0.5}}, "states_at_the_fermi_level_per_eV_per_atom": 0.59, "mean_states_per_eV_per_atom_in_ranges_from_the_fermi_level": {"−1.5 to 0 eV": 0.63, "−0.3 to 0 eV": 0.6, "0 to 0.3 eV": 0.52, "0 to 1.5 eV": 0.52}, "shares_at_the_fermi_level_percent": {"Fe 3d": 53, "Ga 4p": 34, "Ga 4s": 3, "the rest": 10}, "states_at_the_fermi_level_per_eV_per_atom_of_its_element": {"Fe 3d": 0.93, "Ga 4s": 0.056, "Ga 4p": 0.61}}, "ground_state": {"method": "r²SCAN", "program": "our DFT code", "energy_above_hull_meV_per_atom": 95, "magnetic_order": "ferromagnetic"}, "notes_on_the_results": {"notes": ["Within 1.5 eV of the Fermi level the density of states, per eV and atom and averaged over about 0.1 eV, is highest (0.92) at +1.30 eV. Within 1.5 eV of the Fermi level it is lowest (0.33) at +0.80 eV."]}, "run_times": {"this_property": ["Our DFT code, r²SCAN single point with density of states (6 atoms, 600 k-points, 3,240-point k-mesh for the density of states, spin-polarised): 24 s on 16 vCPUs (AMD EPYC)."]}}